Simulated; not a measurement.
{"formula": "Na2LuMoO4(PO4)", "space_group": "Ibca", "property": "point defect", "of": {"defect": "interstitial H"}, "method": {"name": "r²SCAN supercell at one k-point, searched from several starting structures in PBEsol, corrected for its size, and set against HSE06's band edges", "program": "VASP 6.6.1, with our DFT code for the band edges and the permittivity, and pydefect 0.10.1 for the correction", "known_error": "Hydrogen's levels were 0.07 eV from measured ones on average in eight semiconductors, though in wide gaps it came out deep where a shallow state is also seen; formation energies were 0.5 eV off for Schottky and Frenkel pairs, nearly all in halides, and a like calculation of neutral oxygen vacancies was 0.8 eV off."}, "notes": ["Charges from +1 to −1 were calculated, in a supercell of 104 atoms whose images lie 11.3 Å apart. There, at one mean-value k-point, away from Γ, VASP relaxed eleven defect structures with PBEsol, and then, with r²SCAN, the best at each charge that the defect held. A relaxation stops, often at its first step in the second functional, once it is predicted to gain under 4 meV more in the first or 8 meV in the second, and that gain is counted. One that runs out of steps may have up to 50 meV left. The size correction (after Kumagai and Oba) uses a static permittivity of 6 to 26 by axis.", "Only its likeliest places were calculated, so a lower one may have been missed. Only the nearest neighbours are listed, so longer bonds may be left out. In such a compound of Mo, HSE06's gap may be too wide as well as too narrow, and the levels' depths err with it. The edges' error also passes into the formation energies of charged states, and of those with a shallow or localised carrier.", "The remaining notes are on the crystal's structure and ground state.", "In a wide-gap oxide of Ti, V, Nb, Ta, Mo or W, the gap in r²SCAN is typically 0 to 15% below the measured edge of absorption, by our tests."], "structure": {"cell": {"a": 6.772, "b": 11.962, "c": 17.936}, "sites": [["Na", "16f", 0.0077, 0.0588, 0.1536], ["Lu", "8d", 0.25, 0.3207, 0], ["Mo", "8e", 0, 0.25, 0.3239], ["P", "8d", 0.25, 0.0676, 0], ["O", "16f", 0.0387, 0.1296, 0.7701], ["O", "16f", 0.0728, 0.1482, 0.0069], ["O", "16f", 0.214, 0.2278, 0.3802], ["O", "16f", 0.2402, 0.009, 0.5684]], "relaxed_in": "r²SCAN", "starting_structure": "a calculated one from the Materials Project"}, "values": {"host_band_gap_eV": 5.71, "stable_charges": [1, -1], "further_charges_may_be_stable": true, "transition_levels": [{"charges": "+1/-1", "above_valence_band_eV": 4.49, "below_conduction_band_eV": 1.22}], "formation_energy_with_fermi_level_at_valence_band_top_eV": {"+1": -2.61, "0": 1.93, "-1": 6.38}, "formation_energy_with_fermi_level_in_mid_gap_eV": 0.25, "growth_for_these_energies": {"favours_the_defect": "most", "chemical_potentials_from_elements_at_0_K_eV": {"H": -0.71}, "in_equilibrium_with": ["H₂ gas at 1000 K and 1 bar"]}, "capture_of_a_carrier": {"charge_before": -1, "captures": "hole", "zero_phonon_line_eV": 4.44, "relaxation_energy_eV": 2.81, "mean_phonon_energy_meV": null, "huang_rhys_factor": null, "classical_barrier_to_nonradiative_capture_eV": null, "emission_peak_if_radiative_eV": 1.64, "emission_width_at_300_K_eV": 0.95}}, "ground_state": {"method": "r²SCAN", "program": "our DFT code", "energy_above_hull_meV_per_atom": 19, "magnetic_order": "none"}, "notes_on_the_results": {"notes": ["Aligned by the mean electrostatic potential, HSE06's valence-band top lies 0.80 eV below r²SCAN's, and its conduction-band bottom 0.37 eV above r²SCAN's, whose gap is 4.55 eV with the supercell's settings. Unless it is said below, a deep level stays put while those edges move, so its depth changes by that edge's shift.", "The level (+1/−1) takes more than one electron at once, but there the charge 0 lies 0.05 eV higher, so near that a negative U isn't shown.", "At a charge of +1, it has 1 O at 1.08 Å, and one O atom has moved 0.8 Å towards it. At a charge of −1, it has 2 Mo at 1.97 Å and 2 O at 2.39 Å.", "At a charge of −1 the defect can capture a hole from the valence-band top, which frees 4.44 eV. The atoms then rearrange, by 9.6 amu^½ Å in mass-weighted distance, and give 2.81 eV to phonons, so the emission peaks at 1.64 eV. Of that relaxation, 0.49 eV is the correction for the cell's size, mostly for the ions' polarisation beyond it. The motion and its forces are only those within the cell. An atom moves by 1.5 Å or more, so that distance is too long if a like site lies nearer. By the forces that set off that motion, the phonons' mean energy is 33 meV, and so the Huang–Rhys factor is 85. That makes the band 0.72 eV wide at half its height in the cold, and 0.95 eV at 300 K. The two states' parabolas cross 0.24 eV up, which is the classical barrier to capture without light. Any error in HSE06's gap passes into these energies. This capture is at the level (0/−1), 4.44 eV above the valence-band top and 1.27 eV below the conduction-band bottom. That isn't among the levels above, since the state at a charge of 0 misses being stable by 0.05 eV where it comes nearest. In that state, with one unpaired electron and 81% of the atoms' spin on one Mo, it has 1 O at 1.01 Å, and one O atom has moved 0.8 Å towards it. One pair of parabolas doesn't describe so long a move, so the phonons' energy, the Huang–Rhys factor and the barrier can't be trusted. The hole is taken from its band's edge, though by this method it first traps itself in this crystal, by 0.95 eV, which would lower the zero-phonon line by as much. In our tests in GaN, this method's emission peaks were 0.15 to 0.9 eV too low.", "H₂ is taken as no richer than at 1000 K and 1 bar, and all else is at 0 K. Steam and hydrogen's other gaseous compounds are counted only as solids at 0 K, so in a crystal that hydrogen reduces easily the true formation energy is higher. With the Fermi level less than 2.61 eV above the valence-band top its energy is below zero, so it would form until it had pushed the Fermi level back."]}, "run_times": {"this_property": ["Our DFT code, r²SCAN single point (52 atoms, 16 k-points): 37 s on 4 vCPUs (Intel Xeon).", "Our DFT code, HSE06 single point with band energies (52 atoms, 16 k-points, bands at 2 k-points): 4.6 min on 32 vCPUs (Intel Xeon).", "Our DFT code, r²SCAN single point with band energies (52 atoms, 45 k-points, bands at 4 k-points): 22 s on 16 vCPUs (Intel Xeon).", "Our DFT code, r²SCAN DFPT Γ-point phonons, permittivity and Born charges with their ground state (52 atoms, 16 k-points, further k-points of its own for the field's response): 9.2 min on 16 vCPUs (Intel Xeon).", "pydefect, finite-size charge corrections, 12 runs: 2 to 3 s each on 4 vCPUs (AMD EPYC), summing to 27 s.", "Its runs, timed or not, include those on the perfect crystal, and any on an element, but not those behind its hull of competing phases."]}}